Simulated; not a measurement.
{"formula": "LaPtZn3", "space_group": "Cmcm", "property": "relaxed structure and formation energy", "method": {"name": "r²SCAN", "program": "dft", "known_error": "On alloys and other crystals with few anions or none in our tests, it missed measured formation enthalpies by 0.05 eV per atom and volumes by 1.5% on average. Its competing phases and elements may have used any of our builds. Put on one zero, their energies agreed within 0.13 meV per atom in nine of ten, but about one magnetic run in fifty ended in another state."}, "notes": ["The values with spin–orbit coupling rest on a further run, with no atom moved. All the others leave it out.", "The hull is built from a list of measured and predicted phases of these elements, in the same method. Most of those were relaxed by a learned potential and then loosely by DFT, which in a few left the potential's cell as it was.", "In our tests the cohesive energies of 22 transition metals missed by 0.4 eV per atom on average, and a compound carries its elements' errors in proportion.", "The states at the Fermi level are averaged over about 0.1 eV.", "A label such as Zn1 counts that element's sites, in the structure's order.", "The formation energy is relative to double hcp La, fcc Pt and hcp Zn."], "structure": {"cell": {"a": 5.74, "b": 10.282, "c": 6.584}, "sites": [["La", "4c", 0, 0.2361, 0.25], ["Pt", "4c", 0, 0.6446, 0.25], ["Zn", "4c", 0, 0.8881, 0.25], ["Zn", "8e", 0.2736, 0, 0]], "relaxed_in": "r²SCAN", "before_relaxation": {"source": "a calculated one from the Alexandria database", "space_group": "Cmcm", "cell": {"a": 5.797, "b": 11.155, "c": 6.149}, "sites": [["La", "4c", 0, 0.2376, 0.25], ["Pt", "4c", 0, 0.6517, 0.25], ["Zn", "4c", 0, 0.8803, 0.25], ["Zn", "8e", 0.2728, 0, 0]]}}, "values": {"formation_energy_eV_per_atom": -0.643, "energy_above_hull_meV_per_atom": 24, "cohesive_energy_eV_per_atom": 3.45, "band_gap_eV": 0.0, "states_at_fermi_level_per_eV_per_atom": 0.33, "unenhanced_sommerfeld_coefficient_mJ_per_K2_per_mol_of_atoms": 0.77, "density_g_per_cm3": 9.06, "volume_Å3_per_atom": 19.43, "magnetic_order": "none", "formation_energy_with_spin_orbit_eV_per_atom": -0.634, "band_gap_with_spin_orbit_eV": 0.0, "states_at_fermi_level_with_spin_orbit_per_eV_per_atom": 0.35, "dimensions_of_bonding": 3, "is_polar": false, "nearest_neighbours_Å": {"Pt–Zn": 2.5, "Zn–Zn": 2.55, "La–Pt": 3.02}, "neighbours": {"La": "4 Pt (2 at 3.02 and 2 at 3.51 Å) and 13 Zn at 3.27 to 3.58 Å", "Pt": "5 Zn (1 at 2.50 and 4 at 2.57 Å) and 4 La (2 at 3.02 and 2 at 3.51 Å)", "Zn1": "1 Pt at 2.50 Å, 4 Zn at 2.55 Å and 5 La (2 at 3.27, 2 at 3.53 and 1 at 3.58 Å)", "Zn2": "3 Zn (2 at 2.55 and 1 at 2.60 Å), 2 Pt at 2.57 Å and 4 La (2 at 3.33 and 2 at 3.43 Å) [3 more Zn at 3.14 to 3.29 Å]"}, "lowest_mixture_of_other_formulas": [{"formula": "La3Zn22", "space_group": "I4_1/amd", "share_of_atoms": 0.357, "formation_energy_eV_per_atom": -0.314, "structure_is_from": "the Materials Project"}, {"formula": "LaPtZn", "space_group": "Pnma", "share_of_atoms": 0.343, "formation_energy_eV_per_atom": -0.972, "structure_is_by_analogy": true}, {"formula": "LaPt2Zn4", "space_group": "P4_2/mnm", "share_of_atoms": 0.3, "formation_energy_eV_per_atom": -0.74, "structure_is_from": "Alexandria"}], "energy_above_that_mixture_meV_per_atom": 24}, "notes_on_the_results": {"notes": ["DFT reaches this structure both by itself and after a learned potential has taken the relaxation's first steps. No distortion of lower symmetry was looked for, except any that an order of spins or orbitals brings, so the crystal may be unstable against one.", "Another structure of this formula, one from Alexandria in space group Cmcm too, with much the same sites, lies 10 meV per atom above the crystal.", "No lower state came from starting with parallel spins."]}, "run_times": {"relaxation_and_ground_state": ["The learned potential PET-MAD, first guess at the structure, which DFT may not use (10 atoms): 16 s on 4 vCPUs (AMD EPYC).", "r²SCAN single point, 6 runs (10 atoms): from 10 s (180 k-points, light settings) to 21 s (480 k-points) on 4 vCPUs (AMD EPYC), summing to 99 s.", "r²SCAN relaxation, 5 runs (10 atoms): from 10 s (240 k-points, 4 steps) to 18 s (200 k-points, 7 steps) on 16 vCPUs, summing to 71 s.", "r²SCAN relaxation (10 atoms, 96 k-points, 4 steps): 14 s on 4 vCPUs (AMD EPYC).", "r²SCAN single point with band energies (10 atoms, 240 k-points, bands at 207 k-points): 13 s on 16 vCPUs (AMD EPYC).", "r²SCAN single point with density of states (10 atoms, 90 k-points, 720-point k-mesh for the density of states): 10 s on 16 vCPUs (AMD EPYC).", "r²SCAN+SOC single point with density of states (10 atoms, 90 k-points, 720-point k-mesh for the density of states): 24 s on 16 vCPUs (AMD EPYC).", "Together these used 40 vCPU-minutes."]}}